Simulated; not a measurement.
{"formula": "Sn(SeO3)2", "space_group": "P2_1/c", "property": "surface energy and band edges", "of": {"face": "(1 0 -2)", "termination": "O, with O at 0.70 Å and O at 0.93 Å beneath it as cut"}, "method": {"name": "r²SCAN on a slab, with HSE06 for the band edges that are marked so", "program": "dft", "known_error": "In our tests on ten faces, ionisation energies were on average 0.4 eV off in HSE06 and 0.8 in r²SCAN, and up to 1.1 and 1.7 too low (MgO), and seven faces' affinities 0.3 and 0.4 eV off on average, and up to 0.9 and 1.2; the surface energy is untested."}, "notes": ["The band edges are the crystal's own, and leave out the face's states in the gap.", "The cut breaks 4.8 Sn–O (2.06 Å) bonds per nm², for the two new faces together.", "The slab is bare and stoichiometric. A learned potential (PET-OMat) chose its cut and starting positions, from which r²SCAN relaxed it, with its middle held. A reconstruction may have been missed.", "The values leave out spin–orbit coupling.", "The remaining notes are on the crystal's structure and ground state.", "The gap in r²SCAN is typically 20 to 30% too narrow, by our tests."], "structure": {"cell": {"a": 4.811, "b": 8.594, "c": 7.036, "beta": 111.43}, "sites": [["Sn", "2a", 0, 0, 0], ["Se", "4e", 0.3616, 0.1509, 0.6883], ["O", "4e", 0.0827, 0.0646, 0.7433], ["O", "4e", 0.2782, 0.1567, 0.1984], ["O", "4e", 0.3493, 0.6538, 0.5794]], "relaxed_in": "r²SCAN", "starting_structure": "a calculated one from the Materials Project", "slab": {"atoms": 108, "thickness_A": 19.6, "surface_cell": {"a": 8.59, "b": 9.62, "gamma": 90.0}}}, "values": {"surface_energy_J_per_m2": 0.63, "ionisation_energy_eV": 8.92, "electron_affinity_eV": 4.92, "ionisation_energy_hse06_eV": 9.63, "electron_affinity_hse06_eV": 4.68, "gap_at_face_eV": 2.64, "filled_surface_states_above_valence_top_eV": 1.17, "empty_surface_states_below_conduction_bottom_eV": 0.19, "tensile_surface_stress_averaged_over_directions_N_per_m": 1.1, "outer_atoms_move_out_from_slab_middle_A": {"O": 0.46}}, "ground_state": {"method": "r²SCAN", "program": "dft", "energy_above_hull_meV_per_atom": 0, "magnetic_order": "none"}, "run_times": {"this_property": ["The learned potential PET-OMat, first guess at the structure, which DFT may not use (18 atoms): 9 s on 4 vCPUs (Intel Xeon).", "The learned potential PET-OMat, screening and relaxations of candidate slabs, 5 runs: from 1.8 min (at most 128 atoms, 1 face) to 18 min (at most 128 atoms, 13 faces) on 16 vCPUs (AMD EPYC), summing to 33 min.", "r²SCAN relaxation in a fixed cell, 8 runs (cell with vacuum): from 23 s (36 atoms, 8 k-points, 6 steps) to 3.2 min (108 atoms, 4 k-points, 11 steps) on 16 vCPUs (AMD EPYC), summing to 9.7 min.", "r²SCAN single point, 10 runs (cell with vacuum): from 15 s (36 atoms, 10 k-points) to 62 s (108 atoms, 9 k-points) on 16 vCPUs (AMD EPYC), summing to 5.0 min.", "r²SCAN single point, 4 runs: from 23 s (18 atoms, 60 k-points) to 71 s (36 atoms, 6 k-points, cell with vacuum) on 4 vCPUs (AMD EPYC), summing to 2.5 min.", "r²SCAN single point with band energies, 4 runs (cell with vacuum): from 41 s (54 atoms, 10 k-points, bands at 22 k-points) to 2.5 min (108 atoms, 9 k-points, bands at 14 k-points) on 16 vCPUs (AMD EPYC), summing to 6.5 min.", "r²SCAN single point with band energies, 2 runs (18 atoms, bands at 1 k-point): 22 s (24 k-points) and 26 s (45 k-points) on 4 vCPUs (AMD EPYC).", "HSE06 single point with band energies (18 atoms, 24 k-points, bands at 2 k-points): 33 s on 16 vCPUs (AMD EPYC).", "HSE06 single point, 2 runs (36 atoms, 6 k-points, cell with vacuum): 6.2 to 14 min each on 16 vCPUs (AMD EPYC).", "HSE06 single point (72 atoms, 4 k-points, cell with vacuum): 23 min on 32 vCPUs (AMD EPYC).", "Together these used 32 vCPU-hours.", "These runs were for 4 cuts of its faces together."]}}